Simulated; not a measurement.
{"formula": "TiS3", "space_group": "P2_1/m", "property": "the optical frequencies, with the atoms that move in each", "method": {"name": "lattice dynamics at Γ, starting from the crystal as relaxed in optB88-vdW", "program": "VASP 6.6.1", "run_in": "optB88-vdW", "as_run": ["VASP calculated the vibrations at Γ from displacements in optB88-vdW, for the relaxed crystal."], "in_general": "The harmonic frequencies at the zone centre of the primitive cell are calculated in the ground state's own method and magnetic order, for a metal or an insulator. They leave out the longitudinal shift, anharmonicity and the rest of the zone, so they can't show that a crystal is stable. Against 15 or more crystals' measurements, r²SCAN's and HSE06's highest frequency was typically 2 or 3% off, more if soft. Our DFT code gives the force constants, or VASP the forces on displaced atoms, from which our own scripts take them. The scripts impose the crystal's symmetry and the acoustic sum rule, and find the modes."}, "notes": ["VASP calculated the vibrations at Γ from displacements in optB88-vdW, for the relaxed crystal."], "structure": {"cell": {"a": 5.018, "b": 3.415, "c": 8.86, "beta": 97.05}, "sites": [["Ti", "2e", 0.2173, 0.25, 0.3473], ["S", "2e", 0.0276, 0.25, 0.8218], ["S", "2e", 0.6175, 0.25, 0.8259], ["S", "2e", 0.7386, 0.25, 0.4498]], "relaxed_in": "optB88-vdW", "starting_structure": "a measured one from the Crystallography Open Database"}, "values": {"lowest_optical_vibration_at_Γ_in_cm⁻¹": 77, "highest_vibration_at_Γ_without_the_longitudinal_shift_in_cm⁻¹": 529}, "notes_on_the_results": {"notes": ["Optical vibrations at Γ in cm⁻¹, each with the element that has the largest share of its kinetic energy: 77 (100% S), 81 (91% S), 86 (100% S), 97 (93% S), 115 (70% S), 123 (63% S), 172 (70% S), 201 (99% S), 206 (100% S), 206 (95% S), 258 (65% Ti), 259 (67% Ti), 285 (93% S), 287 (85% S), 291 (74% S), 297 (57% S), 319 (58% Ti), 354 (54% S), 384 (51% S), 525 (97% S), 529 (97% S). In a polar crystal these are the transverse frequencies.", "Each element's frequency in cm⁻¹, if one of its atoms moved in every primitive cell, all in step, with the other atoms held, as a root mean square over sites and directions: Ti 256 and S 260. That leaves out the forces between an atom and its own copies, the nearest 3.4 Å away, so an atom that moved alone could be far faster. The root mean square of all the frequencies at Γ, with the three acoustic ones as zero, is 259 cm⁻¹."]}, "run_times": {"this_calculation": ["VASP, optB88-vdW forces in one displaced cell for Γ phonons, 16 runs (8 atoms, 288 k-points): 1.9 to 5.4 min each on 16 vCPUs, summing to 55 min."]}}